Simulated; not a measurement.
{"molecule": "RuMeCl3", "what": "The cross section and rate for the ionisation of trichloro(methyl)ruthenium by electrons, with its polarisability, in the gas", "formula": "CH3Cl3Ru", "ligands": {"Me": "methyl"}, "about": "Each species is calculated as one molecule in vacuum, in its lowest form found. Molecules are chosen to fill series, and some have never been made.", "series": ["The ions of MMeCl3, in the gas", "The ions of RuCl3X, in the gas", "The ions of RuMe₄₋ₙClₙ, in the gas", "The ions of RuMeClₙ, in the gas"], "method": {"structure": "The lowest form found of the neutral, a singlet, from starts that the learned potential OrbMol-v2 proposed. It was relaxed in ωB97X-D3(BJ), in PySCF.", "cross_section": "The binary-encounter-Bethe (BEB) model of Kim and Rudd (Phys. Rev. A 50, 3954), a formula with no fitted constant, on the binding and kinetic energies of Hartree–Fock orbitals from PySCF 2.15.1. Those are in def2-TZVP. The level with the largest share (79%) of the orbital that ωB97X-D3(BJ)'s ion lacks is moved to ωB97M-V's vertical ionisation energy, as is any that lies above that, and the others keep Hartree–Fock's energies, which are often too deep. The rates depend strongly on those levels, so they're rougher than the peak. It's the total over all the ions that a collision gives, but leaves out excitation followed by autoionisation. Orbitals of like energies are listed together. Atoms beyond Ne have that basis uncontracted, and SBKJC core potentials, after Huo and Kim (Chem. Phys. Lett. 319, 576). Ionisation from those cores is left out.", "on_G₀W₀'s_levels": "The same sum, on ωB97X-D3(BJ)'s orbitals in that basis, with their binding energies from PySCF's G₀W₀ (density-fitted, by analytic continuation), and with no level moved. Each estimates a band of the photoelectron spectrum, without spin–orbit coupling, though beyond about 20 eV a real band often breaks up into satellites. Levels that DFT puts deeper than 40 eV only keep DFT's energies, and are marked so. A level's make-up is Löwdin's, in the free atoms' orbitals.", "dipole_and_polarisability": "ωB97M-V without its VV10 term, in PySCF, with all electrons in x2c-TZVPPall and diffuse functions. The polarisability is the electronic part alone, from the dipole in small static fields."}, "checks_against_measurements": ["On 1 measured peak cross section of a transition metal's compound, BEB on Hartree–Fock's levels is off by 0.30 Å² (2.0%), but that is too few to judge. BEB on G₀W₀'s levels is off by 9.7%.", "The rates, and the cross sections away from the peak, aren't checked.", "On 23 measured first photoelectron bands of transition metals' compounds (mostly closed shells), G₀W₀ is off by a mean of 0.25 eV (2.6%) and at most 0.7 eV, which passes the limit of 5% that was set beforehand. Their deeper levels aren't checked.", "On 16 measured polarisabilities (of hydrides, halides, three metallocenes and OsO4), ωB97M-V is off by a mean of 0.31 Å³ (3.6%), which passes the limit of 6% that was set beforehand, as do its trends. It had no case like this one, so this counts as unchecked."], "doubts": ["Some of these results are doubtful; see the notes after them."], "vertical_ionisation_energy_eV": {"ωB97M-V": 9.34, "PBE0-D3(BJ)": 9.04, "r²SCAN-D4": 8.74, "B2GP-PLYP-D3(BJ)": 8.97, "CCSD(T)": 9.14}, "Hartree–Fock_orbitals_[binding_eV,kinetic_eV,electrons]": [[11.5, 43.0, 4, "moved to the ionisation energy"], [12.5, 24.1, 2], [13.1, 23.8, 4], [13.1, 29.9, 2], [13.7, 26.8, 2], [14.7, 34.1, 4], [15.2, 36.7, 2], [15.9, 41.0, 4], [17.6, 37.3, 4], [26.8, 35.2, 2], [29.5, 16.0, 6], [63.8, 60.2, 6], [91.3, 37.5, 2], [307.2, 435.9, 2]], "BEB_cross_section_Å²": {"10 eV": 0.167, "12 eV": 0.699, "15 eV": 2.18, "20 eV": 5.99, "30 eV": 11.2, "50 eV": 15.7, "70 eV": 16.6, "100 eV": 16.2, "200 eV": 12.9, "500 eV": 7.56, "1000 eV": 4.58}, "its_peak": {"eV": 74, "Å²": 16.6}, "BEB_rate_coefficient_for_Maxwellian_electrons_m³_per_s": {"kT = 2 eV": {"value": 4.1e-16, "with_the_methods'_highest_and_lowest_ionisation_energies": [4.1e-16, 5.5e-16]}, "kT = 3 eV": {"value": 3.3e-15, "with_the_methods'_highest_and_lowest_ionisation_energies": [3.3e-15, 3.9e-15]}, "kT = 5 eV": {"value": 2.1e-14, "with_the_methods'_highest_and_lowest_ionisation_energies": [2.1e-14, 2.4e-14]}, "kT = 10 eV": {"value": 1.1e-13, "with_the_methods'_highest_and_lowest_ionisation_energies": [1.1e-13, 1.2e-13]}}, "on_G₀W₀'s_levels": {"G₀W₀_levels_[binding_eV,kinetic_eV,electrons,make-up]": [[9.5, 54.1, 4, "49% Cl 3p, 48% Ru 4d"], [11.6, 24.5, 2, "100% Cl 3p"], [11.9, 31.3, 2, "51% Cl 3p, 35% C 2p"], [12.1, 24.7, 4, "94% Cl 3p"], [12.7, 27.7, 2, "70% Cl 3p"], [13.1, 34.5, 4, "58% Cl 3p, 28% Ru 4d"], [13.9, 37.0, 6, "57% Cl 3p, 37% Ru 4d"], [15.5, 29.7, 4, "49% C 2p, 28% H 1s"], [23.1, 35.9, 2, "53% C 2s, 39% H 1s"], [25.0, 16.2, 6, "91% Cl 3s"], [55.7, 60.3, 6, "99% Ru 4p", "DFT's"], [79.2, 37.6, 2, "97% Ru 4s", "DFT's"], [280.7, 435.5, 2, "99% C 1s", "DFT's"]], "BEB_cross_section_Å²": {"10 eV": 0.11, "12 eV": 0.596, "15 eV": 2.97, "20 eV": 7.58, "30 eV": 13.6, "50 eV": 18.3, "70 eV": 19.1, "100 eV": 18.5, "200 eV": 14.5, "500 eV": 8.45, "1000 eV": 5.1}, "its_peak": {"eV": 71, "Å²": 19.1}, "BEB_rate_coefficient_for_Maxwellian_electrons_m³_per_s": {"kT = 2 eV": 4.6e-16, "kT = 3 eV": 4e-15, "kT = 5 eV": 2.6e-14, "kT = 10 eV": 1.4e-13}, "agreement": "Its first level, at 9.47 eV, is 1% above ωB97M-V's vertical ionisation energy without its spin–orbit shift. Its peak is 15% above that on Hartree–Fock's levels, and its rate at kT = 3 eV is 22% above theirs."}, "in_ωB97M-V": {"dipole_moment_D": 2.2, "mean_polarisability_Å³": 15.2}, "atoms_in_ωB97X-D3(BJ)_Å": "Ru 0.000 0.000 0.000; C -0.203 0.761 1.815; H 0.732 0.597 2.356; H -1.034 0.245 2.304; H -0.413 1.829 1.711; Cl 1.661 1.077 -0.896; Cl 0.412 -2.112 0.302; Cl -1.896 0.370 -0.994", "notes_on_the_results": {"doubts": ["The methods disagree on the spin of RuMeCl3: the triplet is lower in r²SCAN-D4, by up to 0.02 eV. The relaxed RuMeCl3 is taken as the singlet in every method."]}, "run_times": ["ωB97X-D3(BJ) relaxations of a neutral species, with its vibrations, and its single points in four functionals and with spin–orbit coupling, and its ions at that structure, its Hartree–Fock orbitals and its dipole in small fields, in PySCF (8 atoms): 1,722 s on 8 vCPUs (AMD EPYC).", "a repeat of a neutral's Hartree–Fock orbitals, in PySCF (8 atoms): 13 s on 16 vCPUs (AMD EPYC).", "ωB97X-D3(BJ) single points of a neutral and its cation, with the neutral's Hartree–Fock orbitals and G0W0 levels, in PySCF (8 atoms): 104 s on 4 vCPUs (Intel Xeon)."]}